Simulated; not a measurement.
{"formula": "Pd6Au2Ga", "space_group": "P4_2/mnm", "property": "plasma frequency and Fermi velocity", "method": {"name": "r²SCAN", "program": "The DFT code and BoltzTraP2 26.3.1", "known_error": "In our tests on 28 metals, its plasma frequencies missed the measured ones by 13% in the median and were mostly too high, most of all in the magnets Fe and FeSn, at 1.7 and 2.6 times the measured."}, "notes": ["BoltzTraP2 interpolated the bands from 3246 irreducible k-points. The sums over the Fermi surface are at 300 K, without spin–orbit coupling. The plasma frequency is Drude's, unscreened. All electrons are taken to have one mean free path λ, which isn't calculated. Correlations that make electrons heavier are left out."], "values": {"plasma_frequency_eV": 4.28, "rms_fermi_velocity_1e5_m_per_s": 4.81, "resistivity_times_mean_free_path_1e-16_ohm_m2": 15.4, "lowest_plasma_frequency_eV": 3.54, "highest_plasma_frequency_eV": 4.6, "resistivity_times_mean_free_path_along_best_axis_1e-16_ohm_m2": 13.9, "resistivity_times_mean_free_path_along_worst_axis_1e-16_ohm_m2": 19.9}, "structure": {"cell": {"a": 8.21, "c": 4.124}, "sites": [["Pd", "4f", 0.3655, 0.3655, 0], ["Pd", "8i", 0.0228, 0.3299, 0], ["Au", "4g", 0.305, 0.695, 0], ["Ga", "2a", 0, 0, 0]], "relaxed_in": "r²SCAN", "starting_structure": "a calculated one from the Alexandria database"}, "ground_state": {"method": "r²SCAN", "program": "dft", "energy_above_hull_meV_per_atom": 36, "magnetic_order": "none"}, "notes_on_the_results": {"notes": ["The plasma frequency is 4.60 eV in the ab plane and 3.54 along c, with a root mean square of 4.28. On their own k-mesh, these sums have 0.47 states per eV and atom at the Fermi level.", "The resistivity times λ is 13.9 × 10⁻¹⁶ Ω m² in the ab plane and 19.9 along c, with a harmonic mean of 15.4."]}, "run_times": {"this_property": ["r²SCAN single point with band energies, 18 runs (18 atoms, 160 k-points): from 16 s (bands at 40 k-points) to 94 s (bands at 320 k-points) on 16 vCPUs, summing to 14 min.", "BoltzTraP2, band interpolation and Boltzmann transport, 5 runs (18 atoms): from 7 s (11 bands, 40 irreducible k-points) to 19 s (12 bands, 1,248 irreducible k-points) on 4 vCPUs (AMD EPYC), summing to 57 s.", "BoltzTraP2, band interpolation and Boltzmann transport (18 atoms, 14 bands, 3,246 irreducible k-points): 38 s on 32 vCPUs (AMD EPYC).", "Together these used 4.2 vCPU-hours."]}}